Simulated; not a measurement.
{"formula": "KHClF", "space_group": "Ima2", "property": "band gap", "method": {"name": "HSE06, without phonons or spin–orbit coupling, but for the values that name the coupling", "program": "dft"}, "notes": ["Coordinates of k are in the reciprocal axes of the conventional cell."], "values": {"band_gap_eV": 6.53, "gap_type": "direct", "valence_top_at": "Γ", "conduction_bottom_at": "Γ", "least_direct_gap_eV": 6.53, "band_gap_with_spin_orbit_eV": 6.52}, "structure": {"cell": {"a": 7.486, "b": 6.419, "c": 6.455}, "sites": [["K", "4a", 0, 0, 0], ["H", "4b", 0.25, 0.0473, 0.4224], ["Cl", "4b", 0.25, 0.633, 0.1349], ["F", "4b", 0.25, 0.1512, 0.3077]], "relaxed_in": "r²SCAN", "starting_structure": "a calculated one, made by putting other elements into a structure from the Materials Project or the Crystallography Open Database and relaxing it with the learned potential PET-OMat"}, "ground_state": {"method": "r²SCAN", "program": "dft", "energy_above_hull_meV_per_atom": 22, "band_gap_eV": 5.8, "magnetic_order": "none"}, "notes_on_the_results": {"notes": ["The valence bands are as high at the zone-boundary point k = (1, 0, 0), to within 0.01 eV.", "The gap with spin–orbit coupling is HSE06's, less the 0.01 eV that the coupling takes from the gap in r²SCAN on this structure."], "on_the_method": {"known_error": "In our tests on 19 halides to which it gave over 6 eV, HSE06 was 2 eV narrower than the measured gap on average."}}, "run_times": {"this_property": ["HSE06 single point (8 atoms, 32 k-points): 10 s on 16 vCPUs (Intel Xeon).", "r²SCAN+SOC single point with band energies (8 atoms, 4×4×4 k-mesh, with a search for the band edges over many further k-points): 12 s on 16 vCPUs (Intel Xeon).", "Together these used 5.9 vCPU-minutes.", "Of these, the runs added for a study of the band edges with spin–orbit coupling (methods run: r²SCAN+SOC) used 3.2 vCPU-minutes.", "A calculation may also rest on runs that weren't added for it."]}}